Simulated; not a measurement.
{"formula": "WNi4Ru", "space_group": "F-43m", "property": "plasma frequency and Fermi velocity", "method": {"name": "r²SCAN", "program": "The DFT code and BoltzTraP2 26.3.1", "known_error": "In our tests on 28 metals, its plasma frequencies missed the measured ones by 13% in the median and were mostly too high, most of all in the magnets Fe and FeSn, at 1.7 and 2.6 times the measured."}, "notes": ["BoltzTraP2 interpolated the bands from 104 irreducible k-points. The sums over the Fermi surface are at 300 K, without spin–orbit coupling. The plasma frequency is Drude's, unscreened. All electrons are taken to have one mean free path λ, which isn't calculated. Correlations that make electrons heavier are left out.", "These are the figures of the magnetic order that is given, and can change much with that order.", "The remaining notes are on the crystal's structure and ground state.", "The magnetic orders were compared without spin–orbit coupling, which is strong on Ru, and can change which is lowest.", "r²SCAN can give a metal moments that are too large, or that the real one lacks, and can choose the wrong order."], "values": {"plasma_frequency_eV": 3.0, "rms_fermi_velocity_1e5_m_per_s": 3.04, "resistivity_times_mean_free_path_1e-16_ohm_m2": 19.0, "spin_polarisation_of_current_percent": 80}, "structure": {"cell": {"a": 6.535}, "sites": [["W", "4a", 0, 0, 0], ["Ni", "16e", 0.6246, 0.6246, 0.6246], ["Ru", "4c", 0.25, 0.25, 0.25]], "relaxed_in": "r²SCAN", "starting_structure": "a calculated one from the Alexandria database"}, "ground_state": {"method": "r²SCAN", "program": "dft", "energy_above_hull_meV_per_atom": 44, "magnetic_order": "ferromagnetic"}, "notes_on_the_results": {"notes": ["The mean plasma frequency is 2.84 eV for the majority spin and 0.96 eV for the minority spin, which add in squares. In these sums the two spins have 0.26 and 0.18 states per eV and atom, with root-mean-square velocities of 3.75 and 1.52 × 10⁵ m/s. With one relaxation time, the current's spin polarisation is 80%, in favour of the majority spin."]}, "run_times": {"this_property": ["r²SCAN single point with band energies, 2 runs (6 atoms, 12×12×12 k-mesh, spin-polarised): 52 s (bands at 45 k-points) and 65 s (bands at 104 k-points) on 4 vCPUs (Intel Xeon).", "r²SCAN single point with band energies (6 atoms, 12×12×12 k-mesh, bands at 320 k-points, spin-polarised): 37 s on 16 vCPUs (Intel Xeon).", "BoltzTraP2, band interpolation and Boltzmann transport, 2 runs (6 atoms, 12 bands): 7 s (45 irreducible k-points) and 8 s (104 irreducible k-points) on 4 vCPUs (AMD EPYC).", "Together these used 19 vCPU-minutes."]}}